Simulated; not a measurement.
{"formula": "AlPS4", "space_group": "P-42c", "property": "Seebeck coefficient against doping and temperature", "of": {"carriers": "electrons"}, "method": {"name": "Boltzmann equation at a constant relaxation time, on r²SCAN's bands with spin–orbit coupling and without rVV10", "program": "The DFT code and BoltzTraP2 26.3.1", "known_error": "In our only tests with gaps over 1 eV in r²SCAN, on three oxides and TiCoSb, whose gaps reach 2.2 eV, it fell short of all 14 measured coefficients, typically by a third. Our checks add no k-points between the lines that a note describes, so a value can occasionally be off by several times what they show, above all where many bands cross near an edge, as in a supercell."}, "notes": ["Each mass is that of one parabolic band with as many electrons and the same conductivity or Seebeck coefficient.", "The values without an axis are for grains of all orientations side by side.", "While one sign of carrier conducts, the coefficient depends on how the relaxation time changes with energy, and not on its length. The second set of values has scattering in proportion to the density of states, which in doped crystals missed measurements by more, nearly always falling short, and sometimes had the wrong sign.", "The highest power factor is sought among the dopings of 10¹⁷ to 10²¹ per cm³ that give the coefficient the carriers' own sign, and leave the Fermi level within 0.5 eV of the gap.", "Doping only moves the Fermi level in the static crystal's bands, which is crude at 10²¹ per cm³. Phonon drag and polarons are left out, and whether the crystal can be so doped or so heated isn't calculated.", "The remaining notes are on the crystal's structure and ground state.", "The gap in r²SCAN+rVV10 is typically 20 to 30% too narrow, by our tests."], "structure": {"cell": {"a": 5.678, "c": 8.967}, "sites": [["Al", "2a", 0, 0, 0.25], ["P", "2b", 0.5, 0, 0.25], ["S", "8n", 0.2042, 0.2764, 0.6235]], "relaxed_in": "r²SCAN+rVV10", "starting_structure": "a calculated one from the Materials Project"}, "values": {"net_doping_per_cm3": [1e+18, 1e+19, 1e+20, 1e+21], "seebeck_coefficient_microvolt_per_K": {"300 K": [-528, -332, -150, -38], "600 K": [-621, -423, -231, -79], "900 K": [-680, -482, -287, -116]}, "seebeck_coefficient_with_scattering_by_density_of_states_microvolt_per_K": {"300 K": [-479, -283, -107, 13], "600 K": [-563, -365, -173, -9], "900 K": [-617, -419, -223, -47]}, "seebeck_coefficient_by_axis_microvolt_per_K": {"a": {"300 K": [-530, -334, -152, -43], "600 K": [-625, -428, -236, -88], "900 K": [-689, -491, -297, -130]}, "c": {"300 K": [-526, -330, -149, -34], "600 K": [-616, -419, -226, -69], "900 K": [-670, -472, -277, -101]}}, "conductivity_over_relaxation_time_1e18_per_ohm_m_s": {"300 K": [0.022, 0.21, 2.1, 14], "600 K": [0.018, 0.18, 1.7, 12], "900 K": [0.014, 0.14, 1.3, 9.3]}, "conductivity_over_relaxation_time_by_axis_1e18_per_ohm_m_s": {"a": {"300 K": [0.015, 0.15, 1.5, 11], "600 K": [0.013, 0.13, 1.3, 9.0], "900 K": [0.01, 0.1, 1.0, 7.4]}, "c": {"300 K": [0.034, 0.33, 3.2, 21], "600 K": [0.028, 0.28, 2.6, 17], "900 K": [0.02, 0.2, 1.9, 13]}}, "fermi_level_above_the_conduction_band_bottom_eV": {"300 K": [-0.09, -0.03, 0.04, 0.22], "600 K": [-0.25, -0.13, 0.0, 0.19], "900 K": [-0.44, -0.26, -0.07, 0.15]}, "conductivity_mass_in_electron_masses": {"300 K": [1.3, 1.3, 1.4, 2.0], "600 K": [1.6, 1.6, 1.6, 2.4], "900 K": [2.1, 2.1, 2.2, 3.0]}, "seebeck_mass_in_electron_masses": {"300 K": [1.3, 1.3, 1.3, 1.3], "600 K": [1.3, 1.3, 1.3, 1.4], "900 K": [1.4, 1.4, 1.4, 1.4]}, "highest_power_factor_over_relaxation_time_1e10_W_per_m_K2_s": {"300 K": 4.7, "600 K": 11, "900 K": 15}, "doping_at_that_power_factor_per_cm3": {"300 K": 1e+20, "600 K": 3e+20, "900 K": 4e+20}, "seebeck_coefficient_at_that_power_factor_microvolt_per_K": {"300 K": -140, "600 K": -159, "900 K": -173}, "gap_of_these_bands_eV": 2.96}, "ground_state": {"method": "r²SCAN+rVV10", "program": "dft", "energy_above_hull_meV_per_atom": 0, "magnetic_order": "none"}, "notes_on_the_results": {"notes": ["The bands have a gap of 2.96 eV, against a gap of 2.96 eV without spin–orbit coupling.", "Within 0.3 eV of their bottom, the conduction bands have minima at Γ (one valley).", "The sums count the calculated bands' states within 1.2 eV of the band edges, with BoltzTraP2's limit on the Fermi function's argument (fd._FD_XMAX) set to 60. For the second set, our script finds the mean squared velocity at each energy in bins of 0.005 meV, on up to eight randomly shifted k-meshes.", "BoltzTraP2 interpolated the bands from 231 k-points that symmetry leaves distinct, and misses further points near the edges by about 1 meV. The crystal's lattice planes lie up to 9.0 Å apart, so each k-point near a band edge was put on a line of 12 across the zone, at right angles to those planes. As a check, the sums were repeated with lines of half as many, and with a Fourier series that is smoother from one line to the next, each time with other random shifts. That changes the given tables of Seebeck coefficients and conductivities by 3% or less, with a coefficient's size taken as at least 86 μV/K and at most 500."]}, "run_times": {"this_property": ["r²SCAN single point, 2 runs (12 atoms): 7 s (36 k-points) and 13 s (150 k-points) on 4 vCPUs (AMD EPYC).", "r²SCAN single point with band energies, 3 runs (12 atoms, 36 k-points): from 9 s (bands at 7 k-points) to 15 s (bands at 44 k-points) on 4 vCPUs (AMD EPYC), summing to 35 s.", "r²SCAN+SOC single point with band energies, 3 runs (12 atoms, 36 k-points): from 15 s (bands at 24 k-points) to 47 s (bands at 157 k-points) on 16 vCPUs, summing to 98 s.", "BoltzTraP2, band interpolation and Boltzmann transport, 3 runs (12 atoms, 28 bands): from 16 s to 34 s (both of those: 231 irreducible k-points) on 4 vCPUs (AMD EPYC), summing to 72 s.", "BoltzTraP2, band interpolation and search for valleys (12 atoms, 28 bands, 80 irreducible k-points): 3 s on 4 vCPUs (AMD EPYC).", "Together these used 35 vCPU-minutes."]}}